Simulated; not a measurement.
{"formula": "Hf2Co2Ir2InAl", "space_group": "P-4m2", "property": "relaxed structure and formation energy", "method": {"name": "r²SCAN", "program": "dft", "known_error": "On magnetic metals in our tests, it missed measured formation enthalpies by 0.08 eV per atom and volumes by 2% on average. Its competing phases and elements may have used any of our builds. Put on one zero, their energies agreed within 0.13 meV per atom in nine of ten, but about one magnetic run in fifty ended in another state."}, "notes": ["A learned potential took the relaxation's first steps, and DFT finished it. No distortion of lower symmetry was looked for, except any that an order of spins or orbitals brings, so the crystal may be unstable against one.", "The values with spin–orbit coupling rest on a further run, with no atom moved and the spins started along c. All the others leave it out.", "The hull is built from a list of measured and predicted phases of these elements, in the same method. Most of those were relaxed by a learned potential and then loosely by DFT, which in a few left the potential's cell as it was.", "In our tests the cohesive energies of 22 transition metals missed by 0.4 eV per atom on average, and a compound carries its elements' errors in proportion.", "The states at the Fermi level are averaged over about 0.1 eV.", "A label such as Hf1 counts that element's sites, in the structure's order.", "Our list of phases has no other structure of this formula, so none was compared.", "r²SCAN puts the magnetic metals Cr, Fe and Co too low in energy beside many of their compounds, so one that has been made can seem unstable, most of all where that element is among its competing phases. In our tests, the formation energies of CoSb, Co₂P, Zr₂Co, HfCo₂, FeGe, FeSi and Cr₃Si lay about 0.1 to 0.2 eV per atom above measured ones, but those of Pt's alloys with Cr or Fe (CrPt₃, FePt, FePt₃ and Fe₃Pt) lay about as far below.", "r²SCAN can give a metal moments that are too large, or that the real one lacks, and can choose the wrong order."], "structure": {"cell": {"a": 4.438, "c": 6.317}, "sites": [["Hf", "1a", 0, 0, 0], ["Hf", "1c", 0.5, 0.5, 0.5], ["Co", "2g", 0, 0.5, 0.2595], ["Ir", "2g", 0, 0.5, 0.7378], ["In", "1b", 0.5, 0.5, 0], ["Al", "1d", 0, 0, 0.5]], "relaxed_in": "r²SCAN", "before_relaxation": {"source": "a calculated one from the Open Quantum Materials Database", "space_group": "P-4m2", "cell": {"a": 4.441, "c": 6.339}, "sites": [["Hf", "1a", 0, 0, 0], ["Hf", "1c", 0.5, 0.5, 0.5], ["Co", "2g", 0, 0.5, 0.2603], ["Ir", "2g", 0, 0.5, 0.7369], ["In", "1b", 0.5, 0.5, 0], ["Al", "1d", 0, 0, 0.5]]}}, "values": {"formation_energy_eV_per_atom": -0.714, "energy_above_hull_meV_per_atom": 0, "cohesive_energy_eV_per_atom": 6.02, "band_gap_eV": 0.0, "states_at_fermi_level_per_eV_per_atom": 0.29, "unenhanced_sommerfeld_coefficient_mJ_per_K2_per_mol_of_atoms": 0.67, "density_g_per_cm3": 13.36, "volume_Å3_per_atom": 15.55, "magnetic_order": "antiferromagnetic", "kind_of_order_is_decided_in_this_method": true, "net_moment_μB_per_formula_unit": 0.0, "formation_energy_with_spin_orbit_eV_per_atom": -0.714, "band_gap_with_spin_orbit_eV": 0.0, "states_at_fermi_level_with_spin_orbit_per_eV_per_atom": 0.28, "dimensions_of_bonding": 3, "is_polar": false, "nearest_neighbours_Å": {"Hf–Ir": 2.68, "Ir–Al": 2.68, "Hf–Co": 2.69, "Co–In": 2.76}, "neighbours": {"Hf1": "4 Co at 2.76 Å, 4 Ir at 2.77 Å, 4 In at 3.14 Å and 2 Al at 3.16 Å", "Hf2": "4 Ir at 2.68 Å, 4 Co at 2.69 Å, 4 Al at 3.14 Å and 2 In at 3.16 Å", "Co": "4 Hf (2 at 2.69 and 2 at 2.76 Å), 2 Al at 2.69 Å, 2 In at 2.76 Å and 5 Ir (1 at 3.02 and 4 at 3.14 Å)", "Ir": "4 Hf (2 at 2.68 and 2 at 2.77 Å), 2 Al at 2.68 Å, 2 In at 2.77 Å and 5 Co (1 at 3.02 and 4 at 3.14 Å)", "In": "4 Co at 2.76 Å, 4 Ir at 2.77 Å and 6 Hf (4 at 3.14 and 2 at 3.16 Å)", "Al": "4 Ir at 2.68 Å, 4 Co at 2.69 Å and 6 Hf (4 at 3.14 and 2 at 3.16 Å)"}, "lowest_mixture_of_other_formulas": [{"formula": "HfCoIrAl", "space_group": "F-43m", "share_of_atoms": 0.5, "formation_energy_eV_per_atom": -0.865, "structure_is_from": "OQMD"}, {"formula": "Hf2Ir3In2", "space_group": "R-3m", "share_of_atoms": 0.292, "formation_energy_eV_per_atom": -0.773, "structure_is_by_analogy": true}, {"formula": "Co2HfIn", "space_group": "Fm-3m", "share_of_atoms": 0.167, "formation_energy_eV_per_atom": -0.302, "structure_is_from": "the Materials Project"}, {"formula": "Co", "share_of_atoms": 0.042}], "energy_above_that_mixture_meV_per_atom": -5}, "notes_on_the_results": {"notes": ["The formation energy is relative to hcp Hf, ferromagnetic fcc Co (lower in r²SCAN than its usual form), fcc Ir, tetragonal In and fcc Al.", "Its electrons could fill whole bands, but these overlap the next by at least 1.35 eV."]}, "run_times": {"relaxation_and_ground_state": ["The learned potential PET-OMat, first guess at the structure, which DFT may not use (8 atoms): 8 s on 4 vCPUs (Intel Xeon).", "r²SCAN single point, 7 runs: from 16 s (8 atoms, 256 k-points, light settings) to 74 s (8 atoms, 720 k-points, spin-polarised) on 4 vCPUs (Intel Xeon), summing to 5.1 min.", "r²SCAN single point, 5 runs (spin-polarised): from 13 s (16 atoms, 128 k-points, light settings) to 63 s (32 atoms, 4×4×4 k-mesh, light settings) on 16 vCPUs, summing to 2.3 min.", "r²SCAN relaxation (8 atoms, 294 k-points, spin-polarised, 5 steps): 10 s on 16 vCPUs (AMD EPYC).", "r²SCAN single point with band energies (8 atoms, 720 k-points, bands at 318 k-points, spin-polarised): 28 s on 16 vCPUs (AMD EPYC).", "r²SCAN single point with density of states (8 atoms, 245 k-points, 1,960-point k-mesh for the density of states, spin-polarised): 14 s on 16 vCPUs (AMD EPYC).", "r²SCAN+SOC single point with density of states (8 atoms, 245 k-points, 1,960-point k-mesh for the density of states): 35 s on 16 vCPUs (AMD EPYC).", "Together these used 81 vCPU-minutes."]}}